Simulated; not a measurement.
{"formula": "Ba2ScAlSe5", "space_group": "Cmc2_1", "property": "infrared spectrum", "method": {"name": "r²SCAN+rVV10, from the harmonic vibrations at Γ and the Born charges, with the response to a field in r²SCAN", "program": "dft", "known_error": "In our tests of r²SCAN on 200 measured infrared and Raman lines of 41 crystals, half of the frequencies were within 1.6% and nine in ten within 7%, soft ones worst, but no intensity was compared with a measurement."}, "notes": ["By symmetry, the optical modes are 9A2, seen in Raman spectra alone; and 17A1 + 8B1 + 17B2, seen in both Raman and infrared spectra.", "Only a few kinds of bond are examined in naming a mode's motion, so it may also stretch others.", "The lines are at their harmonic, transverse frequencies. Stability away from Γ wasn't calculated. Intensities are areas, averaged over directions and for a mole of the formula as it's written. A relative one has the largest as 100, and is null where symmetry forbids the line. Brackets give the direction of the field that is absorbed. Only the main shares of the kinetic energy are given.", "The remaining notes are on the crystal's structure and ground state.", "The gap in r²SCAN+rVV10 is typically 20 to 30% too narrow, by our tests."], "values": {"infrared_active_lines": 42, "strongest_line_cm-1": 172, "its_intensity_km_per_mol": 704, "total_intensity_km_per_mol": 2751, "highest_polar_longitudinal_frequency_cm-1": 417, "lines": [{"frequency_cm-1": 34, "symmetry": "A1 (∥ c)", "relative_intensity": 1, "raman_active": true, "kinetic_energy": "Se 58%, Ba 34%"}, {"frequency_cm-1": 47, "symmetry": "A1 (∥ c)", "relative_intensity": 0, "raman_active": true, "kinetic_energy": "Se 47%, Ba 44%"}, {"frequency_cm-1": 48, "symmetry": "B2 (∥ b)", "relative_intensity": 0, "raman_active": true, "kinetic_energy": "Ba 63%, Se 31%"}, {"frequency_cm-1": 59, "symmetry": "A2", "relative_intensity": null, "raman_active": true, "kinetic_energy": "Se 58%, Ba 30%"}, {"frequency_cm-1": 60, "symmetry": "B2 (∥ b)", "relative_intensity": 4, "raman_active": true, "kinetic_energy": "Se 73%, Ba 19%"}, {"frequency_cm-1": 60, "symmetry": "A2", "relative_intensity": null, "raman_active": true, "kinetic_energy": "Se 49%, Ba 38%"}, {"frequency_cm-1": 67, "symmetry": "A2", "relative_intensity": null, "raman_active": true, "kinetic_energy": "Ba 75%, Se 25%"}, {"frequency_cm-1": 70, "symmetry": "A1 (∥ c)", "relative_intensity": 6, "raman_active": true, "kinetic_energy": "Se 63%, Ba 30%"}, {"frequency_cm-1": 74, "symmetry": "B1 (∥ a)", "relative_intensity": 3, "raman_active": true, "kinetic_energy": "Se 57%, Ba 32%"}, {"frequency_cm-1": 78, "symmetry": "B2 (∥ b)", "relative_intensity": 1, "raman_active": true, "kinetic_energy": "Ba 49%, Se 44%"}, {"frequency_cm-1": 78, "symmetry": "A1 (∥ c)", "relative_intensity": 0, "raman_active": true, "kinetic_energy": "Ba 63%, Se 29%"}, {"frequency_cm-1": 80, "symmetry": "B2 (∥ b)", "relative_intensity": 5, "raman_active": true, "kinetic_energy": "Se 50%, Ba 41%"}, {"frequency_cm-1": 83, "symmetry": "B1 (∥ a)", "relative_intensity": 0, "raman_active": true, "kinetic_energy": "Ba 91%"}, {"frequency_cm-1": 91, "symmetry": "A1 (∥ c)", "relative_intensity": 0, "raman_active": true, "kinetic_energy": "Se 61%, Ba 31%"}, {"frequency_cm-1": 92, "symmetry": "B2 (∥ b)", "relative_intensity": 0, "raman_active": true, "kinetic_energy": "Ba 60%, Se 35%"}, {"frequency_cm-1": 95, "symmetry": "B1 (∥ a)", "relative_intensity": 0, "raman_active": true, "kinetic_energy": "Se 78%"}, {"frequency_cm-1": 102, "symmetry": "A1 (∥ c)", "relative_intensity": 6, "raman_active": true, "kinetic_energy": "Ba 52%, Se 44%"}, {"frequency_cm-1": 103, "symmetry": "A2", "relative_intensity": null, "raman_active": true, "kinetic_energy": "Se 67%"}, {"frequency_cm-1": 106, "symmetry": "B2 (∥ b)", "relative_intensity": 0, "raman_active": true, "kinetic_energy": "Se 65%, Ba 17%"}, {"frequency_cm-1": 112, "symmetry": "A2", "relative_intensity": null, "raman_active": true, "kinetic_energy": "Se 92%"}, {"frequency_cm-1": 118, "symmetry": "B1 (∥ a)", "relative_intensity": 3, "raman_active": true, "kinetic_energy": "Se 85%"}, {"frequency_cm-1": 119, "symmetry": "B2 (∥ b)", "relative_intensity": 0, "raman_active": true, "kinetic_energy": "Se 89%"}, {"frequency_cm-1": 121, "symmetry": "B1 (∥ a)", "relative_intensity": 0, "raman_active": true, "kinetic_energy": "Se 91%"}, {"frequency_cm-1": 122, "symmetry": "A1 (∥ c)", "relative_intensity": 3, "raman_active": true, "kinetic_energy": "Se 57%, Ba 37%"}, {"frequency_cm-1": 122, "symmetry": "B2 (∥ b)", "relative_intensity": 3, "raman_active": true, "kinetic_energy": "Se 58%, Ba 38%"}, {"frequency_cm-1": 125, "symmetry": "A1 (∥ c)", "relative_intensity": 1, "raman_active": true, "kinetic_energy": "Se 74%, Ba 21%"}, {"frequency_cm-1": 127, "symmetry": "A2", "relative_intensity": null, "raman_active": true, "kinetic_energy": "Se 79%, Ba 20%"}, {"frequency_cm-1": 133, "symmetry": "A2", "relative_intensity": null, "raman_active": true, "kinetic_energy": "Se 72%, Ba 25%"}, {"frequency_cm-1": 134, "symmetry": "A1 (∥ c)", "relative_intensity": 3, "raman_active": true, "kinetic_energy": "Se 84%"}, {"frequency_cm-1": 134, "symmetry": "B1 (∥ a)", "relative_intensity": 16, "raman_active": true, "kinetic_energy": "Se 70%, Ba 29%"}, {"frequency_cm-1": 136, "symmetry": "B2 (∥ b)", "relative_intensity": 0, "raman_active": true, "kinetic_energy": "Se 81%"}, {"frequency_cm-1": 150, "symmetry": "A1 (∥ c)", "relative_intensity": 17, "raman_active": true, "kinetic_energy": "Se 73%, Ba 27%"}, {"frequency_cm-1": 150, "symmetry": "B2 (∥ b)", "relative_intensity": 12, "raman_active": true, "kinetic_energy": "Se 81%, Ba 16%"}, {"frequency_cm-1": 157, "symmetry": "B2 (∥ b)", "relative_intensity": 9, "raman_active": true, "kinetic_energy": "Se 75%, Ba 22%"}, {"frequency_cm-1": 157, "symmetry": "A1 (∥ c)", "relative_intensity": 2, "raman_active": true, "kinetic_energy": "Se 94%"}, {"frequency_cm-1": 170, "symmetry": "A1 (∥ c)", "relative_intensity": 0, "raman_active": true, "kinetic_energy": "Se 92%"}, {"frequency_cm-1": 172, "symmetry": "B1 (∥ a)", "relative_intensity": 100, "raman_active": true, "kinetic_energy": "Sc 64%, Se 35%"}, {"frequency_cm-1": 173, "symmetry": "A2", "relative_intensity": null, "raman_active": true, "kinetic_energy": "Sc 64%, Se 36%"}, {"frequency_cm-1": 177, "symmetry": "B2 (∥ b)", "relative_intensity": 0, "raman_active": true, "kinetic_energy": "Se 86%"}, {"frequency_cm-1": 188, "symmetry": "B2 (∥ b)", "relative_intensity": 3, "raman_active": true, "kinetic_energy": "Se 97%"}, {"frequency_cm-1": 189, "symmetry": "A1 (∥ c)", "relative_intensity": 0, "raman_active": true, "kinetic_energy": "Se 96%"}, {"frequency_cm-1": 233, "symmetry": "A1 (∥ c)", "relative_intensity": 25, "raman_active": true, "kinetic_energy": "Sc 78%, Se 18%"}, {"frequency_cm-1": 244, "symmetry": "B2 (∥ b)", "relative_intensity": 48, "raman_active": true, "kinetic_energy": "Sc 75%, Se 23%"}, {"frequency_cm-1": 244, "symmetry": "A1 (∥ c)", "relative_intensity": 0, "raman_active": true, "kinetic_energy": "Sc 75%, Se 23%"}, {"frequency_cm-1": 246, "symmetry": "B2 (∥ b)", "relative_intensity": 3, "raman_active": true, "kinetic_energy": "Sc 68%, Se 24%"}, {"frequency_cm-1": 283, "symmetry": "A2", "relative_intensity": null, "raman_active": true, "kinetic_energy": "Al 77%, Se 23%", "motion": "stretches Al–Se"}, {"frequency_cm-1": 284, "symmetry": "B1 (∥ a)", "relative_intensity": 51, "raman_active": true, "kinetic_energy": "Al 77%, Se 23%", "motion": "stretches Al–Se"}, {"frequency_cm-1": 332, "symmetry": "A1 (∥ c)", "relative_intensity": 3, "raman_active": true, "kinetic_energy": "Al 77%, Se 19%", "motion": "stretches Al–Se"}, {"frequency_cm-1": 333, "symmetry": "B2 (∥ b)", "relative_intensity": 27, "raman_active": true, "kinetic_energy": "Al 72%, Se 18%", "motion": "stretches Al–Se"}, {"frequency_cm-1": 404, "symmetry": "A1 (∥ c)", "relative_intensity": 28, "raman_active": true, "kinetic_energy": "Al 84%", "motion": "stretches Al–Se"}, {"frequency_cm-1": 415, "symmetry": "B2 (∥ b)", "relative_intensity": 5, "raman_active": true, "kinetic_energy": "Al 83%, Se 16%", "motion": "stretches Al–Se"}]}, "structure": {"cell": {"a": 4.107, "b": 18.557, "c": 13.191}, "sites": [["Ba", "4a", 0, 0.1207, 0], ["Ba", "4a", 0, 0.1304, 0.3662], ["Sc", "4a", 0, 0.2075, 0.661], ["Al", "4a", 0, 0.4378, 0.2542], ["Se", "4a", 0, 0.0498, 0.6521], ["Se", "4a", 0, 0.2955, 0.0291], ["Se", "4a", 0, 0.3124, 0.306], ["Se", "4a", 0, 0.3462, 0.6806], ["Se", "4a", 0, 0.5, 0.4079]], "relaxed_in": "r²SCAN+rVV10", "starting_structure": "a calculated one from the Alexandria database"}, "ground_state": {"method": "r²SCAN+rVV10", "program": "dft", "energy_above_hull_meV_per_atom": 9, "magnetic_order": "none"}, "notes_on_the_results": {"notes": ["The Born charges, as means over directions and each element's atoms, are 2.74 for Ba, 3.40 for Sc, 2.37 for Al and −2.25 for Se. A line's dipole needn't follow from the mean Born charges, since their principal values run from 2.25 to 3.33 for Ba, from 2.37 to 4.52 for Sc, from 1.68 to 2.82 for Al and from −3.42 to −1.33 for Se."]}, "run_times": {"this_property": ["r²SCAN+rVV10 finite-difference Γ-point phonons with their ground state (18 atoms, 40 k-points): 5.8 min on 16 vCPUs (Intel Xeon).", "r²SCAN DFPT permittivity and Born charges with their ground state (18 atoms, 40 k-points, further k-points of its own for the field's response): 89 s on 16 vCPUs (Intel Xeon).", "Together these used 1.9 vCPU-hours."]}}